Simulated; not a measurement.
{"formula": "Ti2InC", "space_group": "P6_3/mmc", "property": "the elastic constants, and the bulk, shear and Young's moduli", "method": {"name": "small strains, starting from the crystal as relaxed in r²SCAN+D4", "program": "our DFT code", "run_in": "r²SCAN+D4", "as_run": ["Our DFT code strained the relaxed crystal, in r²SCAN+D4."], "in_general": "The cell is strained slightly along each independent direction, its atoms are relaxed, and the elastic constants are read from the stresses, in the ground state's own method and magnetic order. The moduli are Hill's means for a dense polycrystal at 0 K. They say how a perfect crystal gives at first, and nothing of when it yields or breaks. Our DFT code, VASP or ABINIT gives the forces and stresses, and our own scripts fit the constants to them. Outside our DFT code they also relax the atoms, and they correct VASP's stress for its cutoff."}, "notes": ["Our DFT code strained the relaxed crystal, in r²SCAN+D4."], "structure": {"cell": {"a": 3.125, "c": 14.098}, "sites": [["Ti", "4f", "1/3", "2/3", 0.5787], ["In", "2c", "1/3", "2/3", 0.25], ["C", "2a", 0, 0, 0]], "relaxed_in": "r²SCAN+D4", "starting_structure": "a calculated one from the Materials Project"}, "values": {"bulk_modulus_in_GPa": 141, "shear_modulus_in_GPa": 108, "Young's_modulus_in_GPa": 259}, "notes_on_the_results": {"notes": ["Elastic constants in GPa (atoms relaxed under strains of about 2%, x along a and y in the plane of a and b): C₁₁ = 311, C₁₂ = 71.9, C₁₃ = 59.0, C₃₃ = 272, C₄₄ = 95.6.", "A polycrystal, by Hill's mean: bulk modulus 141 GPa, shear modulus 108 GPa, Young's modulus 259 GPa, Poisson's ratio 0.19.", "A scan of these strained cells with the program dftd4 found no sharp step in D4."]}, "run_times": {"this_calculation": ["Our DFT code, r²SCAN+D4 relaxation in a fixed cell for the elastic constants, 5 runs (8 atoms, 2,420 k-points): from 9 s (2 steps) to 94 s (5 steps) on 16 vCPUs, summing to 3.5 min.", "dftd4, D4 dispersion coefficients under strain (8 atoms): 1 s on 4 vCPUs (AMD EPYC).", "Together these used 57 vCPU-minutes."]}}